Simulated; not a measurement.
{"formula": "InTaO4", "space_group": "I4_1md", "property": "infrared spectrum", "method": {"name": "r²SCAN, from the harmonic vibrations at Γ and the Born charges", "program": "dft", "known_error": "In our tests of r²SCAN on 200 measured infrared and Raman lines of 41 crystals, half of the frequencies were within 1.6% and nine in ten within 7%, soft ones worst, but no intensity was compared with a measurement."}, "notes": ["By symmetry, the optical modes are 6B1 + 2B2, seen in Raman spectra alone; 5A1 + 9E, seen in both Raman and infrared spectra; and 2A2, seen in neither.", "Only a few kinds of bond are examined in naming a mode's motion, so it may also stretch others.", "The lines are at their harmonic, transverse frequencies. Stability away from Γ wasn't calculated. Intensities are areas, averaged over directions and for a mole of the formula as it's written. A relative one has the largest as 100, and is null where symmetry forbids the line. Brackets give the direction of the field that is absorbed. Only the main shares of the kinetic energy are given.", "The values leave out spin–orbit coupling.", "The remaining notes are on the crystal's structure and ground state.", "In a wide-gap oxide of Ti, V, Nb, Ta, Mo or W, the gap in r²SCAN is typically 0 to 15% below the measured edge of absorption, by our tests."], "caution": "The crystal's structure or ground state is in some doubt; see the notes after the results.", "values": {"infrared_active_lines": 14, "strongest_line_cm-1": 331, "its_intensity_km_per_mol": 2006, "total_intensity_km_per_mol": 7590, "highest_polar_longitudinal_frequency_cm-1": 827, "lines": [{"frequency_cm-1": 77, "symmetry": "E (⊥ c)", "relative_intensity": 4, "raman_active": true, "kinetic_energy": "In 54%, Ta 35%"}, {"frequency_cm-1": 117, "symmetry": "B1", "relative_intensity": null, "raman_active": true, "kinetic_energy": "In 49%, Ta 47%"}, {"frequency_cm-1": 128, "symmetry": "B2", "relative_intensity": null, "raman_active": true, "kinetic_energy": "O 100%"}, {"frequency_cm-1": 152, "symmetry": "E (⊥ c)", "relative_intensity": 66, "raman_active": true, "kinetic_energy": "Ta 55%, O 31%"}, {"frequency_cm-1": 185, "symmetry": "E (⊥ c)", "relative_intensity": 74, "raman_active": true, "kinetic_energy": "O 59%, In 31%"}, {"frequency_cm-1": 207, "symmetry": "E (⊥ c)", "relative_intensity": 0, "raman_active": true, "kinetic_energy": "O 55%, In 38%"}, {"frequency_cm-1": 241, "symmetry": "A2", "relative_intensity": null, "raman_active": false, "kinetic_energy": "O 100%"}, {"frequency_cm-1": 250, "symmetry": "A1 (∥ c)", "relative_intensity": 9, "raman_active": true, "kinetic_energy": "In 67%, Ta 27%"}, {"frequency_cm-1": 251, "symmetry": "B1", "relative_intensity": null, "raman_active": true, "kinetic_energy": "Ta 50%, In 47%"}, {"frequency_cm-1": 267, "symmetry": "E (⊥ c)", "relative_intensity": 0, "raman_active": true, "kinetic_energy": "O 40%, Ta 38%, In 22%"}, {"frequency_cm-1": 269, "symmetry": "B2", "relative_intensity": null, "raman_active": true, "kinetic_energy": "O 100%"}, {"frequency_cm-1": 331, "symmetry": "A1 (∥ c)", "relative_intensity": 100, "raman_active": true, "kinetic_energy": "O 78%, Ta 22%", "motion": "stretches Ta–O"}, {"frequency_cm-1": 395, "symmetry": "E (⊥ c)", "relative_intensity": 0, "raman_active": true, "kinetic_energy": "O 92%"}, {"frequency_cm-1": 403, "symmetry": "A2", "relative_intensity": null, "raman_active": false, "kinetic_energy": "O 100%"}, {"frequency_cm-1": 434, "symmetry": "A1 (∥ c)", "relative_intensity": 0, "raman_active": true, "kinetic_energy": "O 99%"}, {"frequency_cm-1": 443, "symmetry": "B1", "relative_intensity": null, "raman_active": true, "kinetic_energy": "O 96%"}, {"frequency_cm-1": 446, "symmetry": "E (⊥ c)", "relative_intensity": 71, "raman_active": true, "kinetic_energy": "O 99%", "motion": "stretches Ta–O"}, {"frequency_cm-1": 480, "symmetry": "E (⊥ c)", "relative_intensity": 0, "raman_active": true, "kinetic_energy": "O 99%"}, {"frequency_cm-1": 496, "symmetry": "B1", "relative_intensity": null, "raman_active": true, "kinetic_energy": "O 99%", "motion": "stretches Ta–O"}, {"frequency_cm-1": 589, "symmetry": "A1 (∥ c)", "relative_intensity": 0, "raman_active": true, "kinetic_energy": "O 100%", "motion": "stretches Ta–O"}, {"frequency_cm-1": 646, "symmetry": "B1", "relative_intensity": null, "raman_active": true, "kinetic_energy": "O 99%", "motion": "stretches Ta–O"}, {"frequency_cm-1": 653, "symmetry": "E (⊥ c)", "relative_intensity": 41, "raman_active": true, "kinetic_energy": "O 96%", "motion": "stretches Ta–O"}, {"frequency_cm-1": 782, "symmetry": "A1 (∥ c)", "relative_intensity": 12, "raman_active": true, "kinetic_energy": "O 98%", "motion": "stretches Ta–O"}, {"frequency_cm-1": 835, "symmetry": "B1", "relative_intensity": null, "raman_active": true, "kinetic_energy": "O 100%", "motion": "stretches Ta–O"}]}, "structure": {"cell": {"a": 6.779, "c": 6.429}, "sites": [["In", "4a", 0, 0, 0], ["Ta", "4a", 0, 0, 0.4913], ["O", "8b", 0, 0.1941, 0.2743], ["O", "8b", 0, 0.1989, 0.7317]], "relaxed_in": "r²SCAN", "starting_structure": "a calculated one from the Alexandria database"}, "ground_state": {"method": "r²SCAN", "program": "dft", "energy_above_hull_meV_per_atom": 64, "magnetic_order": "none"}, "notes_on_the_results": {"notes": ["The Born charges, as means over directions and each element's atoms, are 3.70 for In, 6.94 for Ta and −2.66 for O. A line's dipole needn't follow from the mean Born charges, since their principal values run from 2.73 to 4.35 for In and from −4.89 to −1.33 for O.", "The remaining notes are on the crystal's structure and ground state.", "The crystal lies 64 meV per atom above another structure of this formula, a measured one (COD 4329321) in space group P2/c."]}, "run_times": {"this_property": ["r²SCAN DFPT Γ-point phonons, permittivity and Born charges with their ground state (12 atoms, 4×4×4 k-mesh, further k-points of its own for the field's response): 28 s on 16 vCPUs (Intel Xeon)."]}}